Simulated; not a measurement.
{"formula": "Sc6AsS5", "space_group": "C2/m", "property": "optical response and colour of a metal", "method": {"name": "r²SCAN", "program": "dft", "known_error": "In our tests on 21 metals, its reflectance near 633 nm missed the measured one by 4 percentage points in the median, but by 19 to 28 in copper, TiN and AuAl₂, and in an earlier test by 38 in VN."}, "notes": ["The spectrum is that of independent particles, without local fields or spin–orbit coupling. The free electrons' damping isn't calculated, but taken as 0.1 eV. The transitions between bands are smeared by 0.1 eV, and their lifetimes, which would smooth peaks and dips, are left out.", "A reflectance is a flat surface's at normal incidence, and the colour is that of its mirror reflection in daylight. They and ε are means over polarisations. The film is free-standing and has that mean ε, and the sunlight is AM1.5G. The sphere is far smaller than the wavelength, and a value for a range is a mean over photon energy. The dip is the lowest clear local minimum from 390 to 750 nm, and its place is only rough.", "The lowest plasmon is taken as the first energy at which ε₁ rises through zero with an ε₂ under 2, or under 5 if that zero is sharp. The strongest peak of energy loss can lie far higher."], "values": {"unscreened_plasma_energy_of_free_electrons_eV": 5.3, "least_unscreened_plasma_energy_over_polarisations_eV": 5.16, "polarisation_of_plasmon_and_onset": "none, as they are those of the mean ε", "lowest_plasmon_eV": 2.34, "interband_onset_eV": null, "width_of_clear_window_above_plasmon_eV": 0.0, "reflectance_percent": {"450 nm": 12, "550 nm": 28, "633 nm": 58, "650 nm": 63}, "permittivity_at_633_nm": {"ε1": -2.8, "ε2": 2.2}, "dip_in_reflectance": {"wavelength_nm": 480, "reflectance_percent": 7}, "interband_ε2": {"0.5 eV": 13, "0.75 eV": 3.9, "1 eV": 2.2, "1.25 eV": 1.7, "1.5 eV": 1.6, "2 eV": 1.9, "3 eV": 2.7, "5 eV": 5.4}, "plasmonic_quality_−ε1/ε2_at_633_nm": 1.3, "colour_CIELAB": {"L*": 62, "a*": 26, "b*": 38, "C*": 46}, "sunlight_absorbed_by_an_opaque_piece_percent": 37, "daylight_through_a_10_nm_film_percent": 81, "width_of_hyperbolic_range_eV": 0.0, "absorption_of_a_small_sphere_in_water_um2_per_um3": {"400 to 700 nm": 35, "700 to 1350 nm": 9.5}, "mean_interband_ε2_from_800_to_2500_nm": 3.3}, "structure": {"cell": {"a": 6.437, "b": 11.146, "c": 6.441, "beta": 109.44}, "sites": [["Sc", "4i", 0.2518, 0, 0.7469], ["Sc", "8j", 0.2474, 0.3325, 0.747], ["As", "2a", 0, 0, 0], ["S", "2d", 0, 0.5, 0.5], ["S", "4g", 0, 0.333, 0], ["S", "4h", 0, 0.1662, 0.5]], "relaxed_in": "r²SCAN", "starting_structure": "a calculated one from the Alexandria database"}, "ground_state": {"method": "r²SCAN", "program": "dft", "energy_above_hull_meV_per_atom": 12, "magnetic_order": "none"}, "notes_on_the_results": {"notes": ["The free electrons' plasma energy is 5.30 eV (5.4 at 32° from a, 5.4 along b and 5.2 at 12° from c). With the transitions between bands, the lowest plasmon lies at 2.34 eV, where the mean ε₁ rises through zero and ε₂, with the free electrons' part, is 1.8.", "Up to 8 eV, the mean ε₂ of the transitions between bands has local peaks of 5.7 at 3.8 eV and 7.9 at 5.6 eV. It is already over 1 at 0.3 eV, the lowest energy that is looked at, so no onset is given. It is over 1 at the plasmon, so no clear window, in which it would stay under 1, opens there.", "Between 0.5 and 5 eV, a small sphere of it in water absorbs with its most prominent peak at 1.89 eV, where its cross-section for each volume is 94 μm² per μm³ and ε is −3.5 + 2.2i. The sphere's plasmon needs ε₁ near −3.5 and a small ε₂."]}, "run_times": {"this_property": ["r²SCAN single point with independent-particle optics (12 atoms, 256 k-points, 94 empty bands): 29 min on 16 vCPUs (AMD EPYC)."]}}